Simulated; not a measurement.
{"material": "amorphous Al₀.₅La₀.₅O₀.₉₁N₀.₃₉ on GaN", "family": "amorphous insulators on GaN and silicon carbide", "design": {"channel": "GaN", "host": "Al", "guest": "La", "share": 0.5, "nitrogen": 0.3}, "what": "one periodic stack of amorphous Al₀.₅La₀.₅O₀.₉₁N₀.₃₉ and GaN(0001), with two interfaces", "formula": "Al25Ga120La25H18N142O51", "method": "Quenched from the melt with the learned potential PET-MAD, and partly relaxed in r²SCAN with the channel's inner planes held. The barriers use this stack's line-up, HSE06 edges for the channel, and dielectric-dependent PBE0 edges for the vibrating glass. The channel is two mirrored halves, whose backs are capped with hydrogen and face each other across a gap.", "check_against_measurements": {"summary": "Barriers for holes were compared with 18 photoemission values from three groups, mostly of simple oxides on GaN. A change of insulator within one group's values was 0.63 eV off, against 1.03 eV for predicting no change, but among the metal oxides alone it was hardly better than predicting no change. Barriers for electrons failed the same check (1.6 eV off, no better than no change), and oxynitrides, the interface's own dipole and the other properties are unchecked.", "properties": {"barrier for holes": {"bar": "missed, with an error in a change of 0.63 eV, where 0.5 was allowed and predicting no change gives 1.03", "least_change_taken_as_resolved": "0.65 eV"}}, "failed": {"barrier for electrons": "an error in a change of 1.63 eV, against a bar of 0.50 and 1.60 for predicting no change"}}, "known_limit": "Against 12 measured cases on GaN and SiC, ten of this method's conduction edges were within about 0.8 eV, as often high as low. MgO's was about 3 eV too low, and that of an oxide of Al and Ti 1.5 eV too high. So a change in the barrier for electrons between insulators was no better than predicting none.", "caveats": ["By our own rule, a cell is partly crystallised if its cations' strongest Bragg peak is over half a perfect crystal's. Glassy ones have 0.15 to 0.4 of it, and some lie between.", "The hybrid's gaps of these glasses can miss those of real films by about 2 eV either way. Silica's is 9.9 eV against a measured 8.9 (Afanas'ev and Stesmans, 2000), and MgO's barriers on GaN are 2.3 eV for holes and 0.1 for electrons, against a measured 1.2 and 2.8 (Supardan and colleagues, 2019)."], "against_photoemission": "This very pair wasn't compared. In the check's Al₂O₃ on GaN, the insulator's conduction edge over the channel's valence edge is 0.13 eV above the median of 3 series of measurements (whose values span 0.8 eV), and the barrier for holes is within 0.1 eV of the median of 2 series of measurements (whose values span 0.8 eV). In the check's Al₀.₆₄Ti₀.₃₆O₁.₆₈ on GaN, the insulator's conduction edge over the channel's valence edge is 1.55 eV above one group's measured value, and the barrier for holes is 0.66 eV above one group's measured value. In the check's La₂O₃ on GaN, the barrier for holes is 0.97 eV below one group's measured value. Nitrogen moves the valence edge, and this design may miss by another amount.", "quench_ps": 13.8, "partly_crystallised": false, "strongest_bragg_peak_of_the_cations": 0.197, "barriers_ev": {"electrons": 1.542, "holes": -0.463}, "r2scan_gap_at_one_k_point_ev": 1.293, "largest_force_left_ev_angstrom": 0.095, "structure_from_learned_potential": {"lattice_angstrom": [[9.567, 5.524, 0.0], [-9.567, 5.524, 0.0], [0.0, 0.0, 48.222]], "sites_fractional": [["Ga", 0.9954, 0.4907, 0.5802], ["Ga", 0.1599, 0.8246, 0.5803], ["Ga", 0.0048, 0.0049, 0.5802], ["Ga", 0.1656, 0.3296, 0.5847], ["Ga", 0.3324, 0.6612, 0.5793], ["Ga", 0.3386, 0.1678, 0.5874], ["Ga", 0.4994, 0.504, 0.5801], ["Ga", 0.6728, 0.8553, 0.5819], ["Ga", 0.4888, 0.9982, 0.5794], ["Ga", 0.6693, 0.3476, 0.5828], ["Ga", 0.8339, 0.6773, 0.5812], ["Ga", 0.8194, 0.146, 0.5835], ["N", 0.1642, 0.6585, 0.5675], ["N", 0.3235, 0.9993, 0.5683], ["N", 0.1747, 0.1705, 0.5706], ["N", 0.3285, 0.493, 0.568], ["N", 0.4976, 0.8333, 0.5678], ["N", 0.4993, 0.3356, 0.5693], ["N", 0.6651, 0.677, 0.5695], ["N", 0.8419, 0.0018, 0.5655], ["N", 0.6639, 0.1725, 0.5707], ["N", 0.8341, 0.5073, 0.5684], ["N", 0.9996, 0.8368, 0.5672], ["N", 0.9931, 0.3194, 0.5708], ["Ga", 0.1664, 0.6659, 0.5273], ["Ga", 0.3313, 0.0008, 0.5281], ["Ga", 0.169, 0.1678, 0.5291], ["Ga", 0.3321, 0.4981, 0.5276], ["Ga", 0.5002, 0.8331, 0.5274], ["Ga", 0.4991, 0.3322, 0.5286], ["Ga", 0.6669, 0.6687, 0.5282], ["Ga", 0.8347, 0.0002, 0.5265], ["Ga", 0.6673, 0.1684, 0.5287], ["Ga", 0.833, 0.5009, 0.5278], ["Ga", 0.9998, 0.8341, 0.5273], ["Ga", 0.9995, 0.3301, 0.5289], ["N", 0.0, 0.5, 0.5147], ["N", 0.1667, 0.8333, 0.5147], ["N", 0.0, 0.0, 0.5147], ["N", 0.1667, 0.3333, 0.5147], ["N", 0.3333, 0.6667, 0.5147], ["N", 0.3333, 0.1667, 0.5147], ["N", 0.5, 0.5, 0.5147], ["N", 0.6667, 0.8333, 0.5147], ["N", 0.5, 0.0, 0.5147], ["N", 0.6667, 0.3333, 0.5147], ["N", 0.8333, 0.6667, 0.5147], ["N", 0.8333, 0.1667, 0.5147], ["Ga", 0.0, 0.5, 0.4741], ["Ga", 0.1667, 0.8333, 0.4741], ["Ga", 0.0, 0.0, 0.4741], ["Ga", 0.1667, 0.3333, 0.4741], ["Ga", 0.3333, 0.6667, 0.4741], ["Ga", 0.3333, 0.1667, 0.4741], ["Ga", 0.5, 0.5, 0.4741], ["Ga", 0.6667, 0.8333, 0.4741], ["Ga", 0.5, 0.0, 0.4741], ["Ga", 0.6667, 0.3333, 0.4741], ["Ga", 0.8333, 0.6667, 0.4741], ["Ga", 0.8333, 0.1667, 0.4741], ["N", 0.1667, 0.6667, 0.4608], ["N", 0.3333, 1.0, 0.4608], ["N", 0.1667, 0.1667, 0.4608], ["N", 0.3333, 0.5, 0.4608], ["N", 0.5, 0.8333, 0.4608], ["N", 0.5, 0.3333, 0.4608], ["N", 0.6667, 0.6667, 0.4608], ["N", 0.8333, 1.0, 0.4608], ["N", 0.6667, 0.1667, 0.4608], ["N", 0.8333, 0.5, 0.4608], ["N", 0.0, 0.8333, 0.4608], ["N", 1.0, 0.3333, 0.4608], ["Ga", 0.1667, 0.6667, 0.4203], ["Ga", 0.3333, 1.0, 0.4203], ["Ga", 0.1667, 0.1667, 0.4203], ["Ga", 0.3333, 0.5, 0.4203], ["Ga", 0.5, 0.8333, 0.4203], ["Ga", 0.5, 0.3333, 0.4203], ["Ga", 0.6667, 0.6667, 0.4203], ["Ga", 0.8333, 1.0, 0.4203], ["Ga", 0.6667, 0.1667, 0.4203], ["Ga", 0.8333, 0.5, 0.4203], ["Ga", 0.0, 0.8333, 0.4203], ["Ga", 1.0, 0.3333, 0.4203], ["N", 0.0, 0.5, 0.407], ["N", 0.1667, 0.8333, 0.407], ["N", 0.0, 0.0, 0.407], ["N", 0.1667, 0.3333, 0.407], ["N", 0.3333, 0.6667, 0.407], ["N", 0.3333, 0.1667, 0.407], ["N", 0.5, 0.5, 0.407], ["N", 0.6667, 0.8333, 0.407], ["N", 0.5, 0.0, 0.407], ["N", 0.6667, 0.3333, 0.407], ["N", 0.8333, 0.6667, 0.407], ["N", 0.8333, 0.1667, 0.407], ["Ga", 0.0, 0.5, 0.3664], ["Ga", 0.1667, 0.8333, 0.3664], ["Ga", 0.0, 0.0, 0.3664], ["Ga", 0.1667, 0.3333, 0.3664], ["Ga", 0.3333, 0.6667, 0.3664], ["Ga", 0.3333, 0.1667, 0.3664], ["Ga", 0.5, 0.5, 0.3664], ["Ga", 0.6667, 0.8333, 0.3664], ["Ga", 0.5, 0.0, 0.3664], ["Ga", 0.6667, 0.3333, 0.3664], ["Ga", 0.8333, 0.6667, 0.3664], ["Ga", 0.8333, 0.1667, 0.3664], ["N", 0.1667, 0.6667, 0.3531], ["N", 0.3333, 1.0, 0.3531], ["N", 0.1667, 0.1667, 0.3531], ["N", 0.3333, 0.5, 0.3531], ["N", 0.5, 0.8333, 0.3531], ["N", 0.5, 0.3333, 0.3531], ["N", 0.6667, 0.6667, 0.3531], ["N", 0.8333, 1.0, 0.3531], ["N", 0.6667, 0.1667, 0.3531], ["N", 0.8333, 0.5, 0.3531], ["N", 0.0, 0.8333, 0.3531], ["N", 1.0, 0.3333, 0.3531], ["H", 0.3333, 1.0, 0.332], ["H", 0.1667, 0.1667, 0.332], ["H", 0.3333, 0.5, 0.332], ["H", 0.5, 0.8333, 0.332], ["H", 0.6667, 0.6667, 0.332], ["H", 0.6667, 0.1667, 0.332], ["H", 0.8333, 0.5, 0.332], ["H", 0.0, 0.8333, 0.332], ["H", 1.0, 0.3333, 0.332], ["Ga", 0.0166, 0.504, 0.9999], ["Ga", 0.1664, 0.8363, 0.9993], ["Ga", 0.9999, 0.0032, 0.9951], ["Ga", 0.1671, 0.3355, 0.0071], ["Ga", 0.3434, 0.6895, 0.9997], ["Ga", 0.3407, 0.1716, 0.9989], ["Ga", 0.4955, 0.4989, 0.9997], ["Ga", 0.6722, 0.8354, 0.0004], ["Ga", 0.4885, 0.9778, 0.9979], ["Ga", 0.6692, 0.339, 0.9975], ["Ga", 0.8348, 0.6613, 0.0145], ["Ga", 0.8286, 0.1641, 0.9987], ["N", 0.1708, 0.6737, 0.014], ["N", 0.3335, 0.0015, 0.0122], ["N", 0.169, 0.167, 0.0119], ["N", 0.3321, 0.5096, 0.0124], ["N", 0.5131, 0.8347, 0.0168], ["N", 0.502, 0.3367, 0.0138], ["N", 0.6656, 0.6635, 0.0136], ["N", 0.8381, 0.003, 0.0125], ["N", 0.6577, 0.1614, 0.0105], ["N", 0.8434, 0.4961, 0.0143], ["N", 0.9995, 0.8371, 0.0139], ["N", 0.997, 0.3299, 0.014], ["Ga", 0.1674, 0.6678, 0.0539], ["Ga", 0.3347, 0.0006, 0.0531], ["Ga", 0.167, 0.1645, 0.0538], ["Ga", 0.3347, 0.5035, 0.0542], ["Ga", 0.5015, 0.8344, 0.0554], ["Ga", 0.5004, 0.3332, 0.0536], ["Ga", 0.6619, 0.667, 0.0551], ["Ga", 0.8343, 0.0007, 0.053], ["Ga", 0.6643, 0.1646, 0.0522], ["Ga", 0.834, 0.4936, 0.0553], ["Ga", 0.0054, 0.8393, 0.0548], ["Ga", 0.9976, 0.3322, 0.0547], ["N", 0.0, 0.5, 0.0671], ["N", 0.1667, 0.8333, 0.0671], ["N", 0.0, 0.0, 0.0671], ["N", 0.1667, 0.3333, 0.0671], ["N", 0.3333, 0.6667, 0.0671], ["N", 0.3333, 0.1667, 0.0671], ["N", 0.5, 0.5, 0.0671], ["N", 0.6667, 0.8333, 0.0671], ["N", 0.5, 0.0, 0.0671], ["N", 0.6667, 0.3333, 0.0671], ["N", 0.8333, 0.6667, 0.0671], ["N", 0.8333, 0.1667, 0.0671], ["Ga", 0.0, 0.5, 0.1077], ["Ga", 0.1667, 0.8333, 0.1077], ["Ga", 0.0, 0.0, 0.1077], ["Ga", 0.1667, 0.3333, 0.1077], ["Ga", 0.3333, 0.6667, 0.1077], ["Ga", 0.3333, 0.1667, 0.1077], ["Ga", 0.5, 0.5, 0.1077], ["Ga", 0.6667, 0.8333, 0.1077], ["Ga", 0.5, 0.0, 0.1077], ["Ga", 0.6667, 0.3333, 0.1077], ["Ga", 0.8333, 0.6667, 0.1077], ["Ga", 0.8333, 0.1667, 0.1077], ["N", 0.1667, 0.6667, 0.121], ["N", 0.3333, 1.0, 0.121], ["N", 0.1667, 0.1667, 0.121], ["N", 0.3333, 0.5, 0.121], ["N", 0.5, 0.8333, 0.121], ["N", 0.5, 0.3333, 0.121], ["N", 0.6667, 0.6667, 0.121], ["N", 0.8333, 1.0, 0.121], ["N", 0.6667, 0.1667, 0.121], ["N", 0.8333, 0.5, 0.121], ["N", 0.0, 0.8333, 0.121], ["N", 1.0, 0.3333, 0.121], ["Ga", 0.1667, 0.6667, 0.1616], ["Ga", 0.3333, 1.0, 0.1616], ["Ga", 0.1667, 0.1667, 0.1616], ["Ga", 0.3333, 0.5, 0.1616], ["Ga", 0.5, 0.8333, 0.1616], ["Ga", 0.5, 0.3333, 0.1616], ["Ga", 0.6667, 0.6667, 0.1616], ["Ga", 0.8333, 1.0, 0.1616], ["Ga", 0.6667, 0.1667, 0.1616], ["Ga", 0.8333, 0.5, 0.1616], ["Ga", 0.0, 0.8333, 0.1616], ["Ga", 1.0, 0.3333, 0.1616], ["N", 0.0, 0.5, 0.1748], ["N", 0.1667, 0.8333, 0.1748], ["N", 0.0, 0.0, 0.1748], ["N", 0.1667, 0.3333, 0.1748], ["N", 0.3333, 0.6667, 0.1748], ["N", 0.3333, 0.1667, 0.1748], ["N", 0.5, 0.5, 0.1748], ["N", 0.6667, 0.8333, 0.1748], ["N", 0.5, 0.0, 0.1748], ["N", 0.6667, 0.3333, 0.1748], ["N", 0.8333, 0.6667, 0.1748], ["N", 0.8333, 0.1667, 0.1748], ["Ga", 0.0, 0.5, 0.2154], ["Ga", 0.1667, 0.8333, 0.2154], ["Ga", 0.0, 0.0, 0.2154], ["Ga", 0.1667, 0.3333, 0.2154], ["Ga", 0.3333, 0.6667, 0.2154], ["Ga", 0.3333, 0.1667, 0.2154], ["Ga", 0.5, 0.5, 0.2154], ["Ga", 0.6667, 0.8333, 0.2154], ["Ga", 0.5, 0.0, 0.2154], ["Ga", 0.6667, 0.3333, 0.2154], ["Ga", 0.8333, 0.6667, 0.2154], ["Ga", 0.8333, 0.1667, 0.2154], ["N", 0.1667, 0.6667, 0.2287], ["N", 0.3333, 1.0, 0.2287], ["N", 0.1667, 0.1667, 0.2287], ["N", 0.3333, 0.5, 0.2287], ["N", 0.5, 0.8333, 0.2287], ["N", 0.5, 0.3333, 0.2287], ["N", 0.6667, 0.6667, 0.2287], ["N", 0.8333, 1.0, 0.2287], ["N", 0.6667, 0.1667, 0.2287], ["N", 0.8333, 0.5, 0.2287], ["N", 0.0, 0.8333, 0.2287], ["N", 1.0, 0.3333, 0.2287], ["H", 0.3333, 1.0, 0.2499], ["H", 0.1667, 0.1667, 0.2499], ["H", 0.3333, 0.5, 0.2499], ["H", 0.5, 0.8333, 0.2499], ["H", 0.6667, 0.6667, 0.2499], ["H", 0.6667, 0.1667, 0.2499], ["H", 0.8333, 0.5, 0.2499], ["H", 0.0, 0.8333, 0.2499], ["H", 1.0, 0.3333, 0.2499], ["O", 0.2028, 0.1984, 0.8963], ["O", 0.4483, 0.9645, 0.6165], ["La", 0.4523, 0.2301, 0.8745], ["O", 0.1455, 0.774, 0.8325], ["N", 0.9532, 0.5789, 0.6682], ["La", 0.7442, 0.0437, 0.7197], ["Al", 0.2321, 0.271, 0.7888], ["O", 0.4857, 0.3802, 0.9136], ["N", 0.7506, 0.1581, 0.7622], ["O", 0.8484, 0.1637, 0.8382], ["La", 0.1973, 0.7019, 0.933], ["N", 0.5329, 0.046, 0.7067], ["O", 0.067, 0.4978, 0.8436], ["N", 0.9592, 0.619, 0.9243], ["Al", 0.6276, 0.2035, 0.6867], ["La", 0.2265, 0.9956, 0.8049], ["Al", 0.1299, 0.4686, 0.7734], ["Al", 0.6639, 0.5672, 0.6346], ["O", 0.3981, 0.6433, 0.9251], ["O", 0.192, 0.3375, 0.625], ["O", 0.114, 0.101, 0.7765], ["O", 0.3633, 0.1959, 0.9604], ["O", 0.8203, 0.9216, 0.7483], ["O", 0.9646, 0.3086, 0.8969], ["O", 0.054, 0.8891, 0.6671], ["N", 0.5742, 0.4211, 0.8389], ["Al", 0.0149, 0.851, 0.6309], ["N", 0.2554, 0.7874, 0.6925], ["La", 0.8614, 0.7083, 0.9542], ["N", 0.4687, 0.615, 0.8132], ["La", 0.5311, 0.7212, 0.7633], ["N", 0.7587, 0.748, 0.8435], ["La", 0.3132, 0.3813, 0.7241], ["O", 0.3211, 0.6239, 0.6176], ["Al", 0.45, 0.8686, 0.6944], ["N", 0.7304, 0.9992, 0.6139], ["La", 0.5964, 0.3539, 0.7906], ["O", 0.836, 0.1763, 0.9608], ["O", 0.2844, 0.5434, 0.7523], ["La", 0.2884, 0.7757, 0.6424], ["O", 0.3012, 0.8071, 0.882], ["Al", 0.9082, 0.6887, 0.8952], ["O", 0.8498, 0.9942, 0.8779], ["La", 0.3158, 0.6701, 0.8411], ["Al", 0.3427, 0.4967, 0.6347], ["Al", 0.5171, 0.358, 0.9489], ["N", 0.6458, 0.911, 0.7988], ["La", 0.8512, 0.3549, 0.8613], ["N", 0.7993, 0.3042, 0.7045], ["O", 0.6621, 0.4122, 0.6218], ["La", 0.0908, 0.232, 0.8572], ["O", 0.0698, 0.4987, 0.9633], ["O", 0.3097, 0.0353, 0.8513], ["La", 0.4054, 0.0935, 0.7392], ["La", 0.8424, 0.0231, 0.9286], ["O", 0.8531, 0.5327, 0.8182], ["O", 0.1465, 0.6124, 0.7924], ["O", 0.0129, 0.0019, 0.6207], ["O", 0.7906, 0.7407, 0.9126], ["Al", 0.8219, 0.329, 0.7435], ["O", 0.9849, 0.7274, 0.7181], ["N", 0.3661, 0.1794, 0.627], ["O", 0.1106, 0.3282, 0.7921], ["La", 0.7577, 0.52, 0.7053], ["Al", 0.6023, 0.0209, 0.6351], ["La", 0.8651, 0.3746, 0.9357], ["Al", 0.7197, 0.0244, 0.8594], ["Al", 0.0688, 0.7478, 0.6854], ["O", 0.3599, 0.4898, 0.8672], ["N", 0.1988, 0.9172, 0.7569], ["N", 0.5614, 0.8457, 0.8577], ["N", 0.8382, 0.6947, 0.6221], ["O", 0.4594, 0.8807, 0.7567], ["N", 0.6898, 0.4026, 0.9608], ["La", 0.2957, 0.4061, 0.9215], ["Al", 0.194, 0.8691, 0.8649], ["O", 0.9091, 0.1028, 0.6777], ["O", 0.5407, 0.884, 0.6606], ["O", 0.4617, 0.4749, 0.9624], ["N", 0.3964, 0.8252, 0.9685], ["O", 0.5519, 0.3126, 0.6782], ["La", 0.8855, 0.0768, 0.7915], ["Al", 0.9453, 0.6002, 0.6311], ["O", 0.4016, 0.0441, 0.9078], ["N", 0.6682, 0.1923, 0.6496], ["O", 0.3637, 0.5098, 0.6717], ["O", 0.6351, 0.1131, 0.8756], ["Al", 0.5448, 0.2606, 0.6415], ["N", 0.4789, 0.1134, 0.7888], ["La", 0.1949, 0.0248, 0.9283], ["O", 0.5414, 0.5396, 0.7186], ["Al", 0.0348, 0.6034, 0.8193], ["O", 0.6656, 0.8205, 0.9616], ["O", 0.6628, 0.6472, 0.6673], ["O", 0.7235, 0.4158, 0.7494], ["Al", 0.9223, 0.8989, 0.8582], ["O", 0.9549, 0.4587, 0.6176], ["O", 0.5295, 0.7709, 0.7076], ["Al", 0.5249, 0.6281, 0.6893], ["La", 0.1856, 0.716, 0.7422], ["La", 0.1995, 0.1575, 0.6564], ["O", 0.5813, 0.9089, 0.9158], ["La", 0.9193, 0.3323, 0.6615], ["Al", 0.5792, 0.0203, 0.7806], ["O", 0.8107, 0.545, 0.8735], ["N", 0.1078, 0.77, 0.6177], ["O", 0.2919, 0.2887, 0.8234], ["O", 0.2323, 0.1565, 0.709], ["Al", 0.4316, 0.4602, 0.8342], ["Al", 0.7498, 0.5764, 0.8414], ["Al", 0.4846, 0.9559, 0.8913], ["La", 0.5931, 0.694, 0.8879], ["Al", 0.6227, 0.783, 0.826], ["O", 0.3791, 0.3262, 0.7664], ["Al", 0.5113, 0.7976, 0.9451], ["La", 0.7939, 0.9096, 0.6522], ["N", 0.0386, 0.8577, 0.8808], ["La", 0.0395, 0.9593, 0.7332], ["O", 0.1292, 0.8257, 0.9619], ["O", 0.0256, 0.0282, 0.8333], ["O", 0.5033, 0.5304, 0.6197], ["O", 0.0017, 0.4434, 0.7494], ["N", 0.9919, 0.9845, 0.9565]]}, "structure_after_r2scan": {"lattice_angstrom": [[9.567, 5.524, 0.0], [-9.567, 5.524, 0.0], [0.0, 0.0, 48.222]], "sites_fractional": [["Ga", 0.9966, 0.4901, 0.5805], ["Ga", 0.1593, 0.8232, 0.5803], ["Ga", 0.0046, 0.0043, 0.5804], ["Ga", 0.1669, 0.3288, 0.5846], ["Ga", 0.333, 0.6606, 0.5795], ["Ga", 0.3386, 0.1662, 0.587], ["Ga", 0.4994, 0.5025, 0.5802], ["Ga", 0.6729, 0.854, 0.5822], ["Ga", 0.4893, 0.9966, 0.5794], ["Ga", 0.6694, 0.3466, 0.5828], ["Ga", 0.8337, 0.6759, 0.5814], ["Ga", 0.8193, 0.1449, 0.5838], ["N", 0.1649, 0.6577, 0.5674], ["N", 0.3237, 0.9974, 0.5682], ["N", 0.1744, 0.1692, 0.5702], ["N", 0.3294, 0.4928, 0.5679], ["N", 0.4982, 0.832, 0.5677], ["N", 0.4998, 0.3349, 0.569], ["N", 0.6651, 0.6757, 0.5695], ["N", 0.8417, 0.001, 0.5656], ["N", 0.6639, 0.1712, 0.5706], ["N", 0.8348, 0.5063, 0.5683], ["N", 0.9992, 0.8361, 0.5671], ["N", 0.9942, 0.3189, 0.5706], ["Ga", 0.1665, 0.6658, 0.5275], ["Ga", 0.3312, 0.0006, 0.5282], ["Ga", 0.1689, 0.1676, 0.5292], ["Ga", 0.3322, 0.4981, 0.5277], ["Ga", 0.5003, 0.8329, 0.5276], ["Ga", 0.4991, 0.3322, 0.5286], ["Ga", 0.667, 0.6688, 0.5285], ["Ga", 0.8348, 0.0002, 0.5267], ["Ga", 0.6673, 0.1684, 0.5288], ["Ga", 0.8331, 0.5009, 0.528], ["Ga", 0.9997, 0.834, 0.5274], ["Ga", 0.9995, 0.3298, 0.5291], ["N", 0.0, 0.5, 0.5147], ["N", 0.1667, 0.8333, 0.5147], ["N", 0.0, 0.0, 0.5147], ["N", 0.1667, 0.3333, 0.5147], ["N", 0.3333, 0.6667, 0.5147], ["N", 0.3333, 0.1667, 0.5147], ["N", 0.5, 0.5, 0.5147], ["N", 0.6667, 0.8333, 0.5147], ["N", 0.5, 0.0, 0.5147], ["N", 0.6667, 0.3333, 0.5147], ["N", 0.8333, 0.6667, 0.5147], ["N", 0.8333, 0.1667, 0.5147], ["Ga", 0.0, 0.5, 0.4741], ["Ga", 0.1667, 0.8333, 0.4741], ["Ga", 0.0, 0.0, 0.4741], ["Ga", 0.1667, 0.3333, 0.4741], ["Ga", 0.3333, 0.6667, 0.4741], ["Ga", 0.3333, 0.1667, 0.4741], ["Ga", 0.5, 0.5, 0.4741], ["Ga", 0.6667, 0.8333, 0.4741], ["Ga", 0.5, 0.0, 0.4741], ["Ga", 0.6667, 0.3333, 0.4741], ["Ga", 0.8333, 0.6667, 0.4741], ["Ga", 0.8333, 0.1667, 0.4741], ["N", 0.1667, 0.6667, 0.4608], ["N", 0.3333, 1.0, 0.4608], ["N", 0.1667, 0.1667, 0.4608], ["N", 0.3333, 0.5, 0.4608], ["N", 0.5, 0.8333, 0.4608], ["N", 0.5, 0.3333, 0.4608], ["N", 0.6667, 0.6667, 0.4608], ["N", 0.8333, 1.0, 0.4608], ["N", 0.6667, 0.1667, 0.4608], ["N", 0.8333, 0.5, 0.4608], ["N", 0.0, 0.8333, 0.4608], ["N", 1.0, 0.3333, 0.4608], ["Ga", 0.1667, 0.6667, 0.4203], ["Ga", 0.3333, 1.0, 0.4203], ["Ga", 0.1667, 0.1667, 0.4203], ["Ga", 0.3333, 0.5, 0.4203], ["Ga", 0.5, 0.8333, 0.4203], ["Ga", 0.5, 0.3333, 0.4203], ["Ga", 0.6667, 0.6667, 0.4203], ["Ga", 0.8333, 1.0, 0.4203], ["Ga", 0.6667, 0.1667, 0.4203], ["Ga", 0.8333, 0.5, 0.4203], ["Ga", 0.0, 0.8333, 0.4203], ["Ga", 1.0, 0.3333, 0.4203], ["N", 0.0, 0.5, 0.407], ["N", 0.1667, 0.8333, 0.407], ["N", 0.0, 0.0, 0.407], ["N", 0.1667, 0.3333, 0.407], ["N", 0.3333, 0.6667, 0.407], ["N", 0.3333, 0.1667, 0.407], ["N", 0.5, 0.5, 0.407], ["N", 0.6667, 0.8333, 0.407], ["N", 0.5, 0.0, 0.407], ["N", 0.6667, 0.3333, 0.407], ["N", 0.8333, 0.6667, 0.407], ["N", 0.8333, 0.1667, 0.407], ["Ga", 0.0, 0.5, 0.3664], ["Ga", 0.1667, 0.8333, 0.3664], ["Ga", 0.0, 0.0, 0.3664], ["Ga", 0.1667, 0.3333, 0.3664], ["Ga", 0.3333, 0.6667, 0.3664], ["Ga", 0.3333, 0.1667, 0.3664], ["Ga", 0.5, 0.5, 0.3664], ["Ga", 0.6667, 0.8333, 0.3664], ["Ga", 0.5, 0.0, 0.3664], ["Ga", 0.6667, 0.3333, 0.3664], ["Ga", 0.8333, 0.6667, 0.3664], ["Ga", 0.8333, 0.1667, 0.3664], ["N", 0.1667, 0.6667, 0.3531], ["N", 0.3333, 1.0, 0.3531], ["N", 0.1667, 0.1667, 0.3531], ["N", 0.3333, 0.5, 0.3531], ["N", 0.5, 0.8333, 0.3531], ["N", 0.5, 0.3333, 0.3531], ["N", 0.6667, 0.6667, 0.3531], ["N", 0.8333, 1.0, 0.3531], ["N", 0.6667, 0.1667, 0.3531], ["N", 0.8333, 0.5, 0.3531], ["N", 0.0, 0.8333, 0.3531], ["N", 1.0, 0.3333, 0.3531], ["H", 0.3333, 1.0, 0.332], ["H", 0.1667, 0.1667, 0.332], ["H", 0.3333, 0.5, 0.332], ["H", 0.5, 0.8333, 0.332], ["H", 0.6667, 0.6667, 0.332], ["H", 0.6667, 0.1667, 0.332], ["H", 0.8333, 0.5, 0.332], ["H", 0.0, 0.8333, 0.332], ["H", 1.0, 0.3333, 0.332], ["Ga", 0.0178, 0.5046, 0.9992], ["Ga", 0.1659, 0.8368, 0.9991], ["Ga", 0.9985, 0.0041, 0.9949], ["Ga", 0.1674, 0.3363, 0.0059], ["Ga", 0.3432, 0.6908, 0.999], ["Ga", 0.3382, 0.1677, 0.0006], ["Ga", 0.4936, 0.4965, 0.9985], ["Ga", 0.6702, 0.8358, 0.9998], ["Ga", 0.4872, 0.9785, 0.9977], ["Ga", 0.6655, 0.3359, 0.9968], ["Ga", 0.8332, 0.6597, 0.0132], ["Ga", 0.8289, 0.165, 0.998], ["N", 0.1708, 0.6741, 0.0139], ["N", 0.3324, 0.9989, 0.0132], ["N", 0.1675, 0.1672, 0.0123], ["N", 0.3328, 0.5102, 0.012], ["N", 0.5121, 0.8348, 0.0167], ["N", 0.501, 0.3367, 0.014], ["N", 0.6642, 0.6624, 0.0129], ["N", 0.8363, 0.0031, 0.0125], ["N", 0.6576, 0.161, 0.0105], ["N", 0.8421, 0.4951, 0.0135], ["N", 0.9976, 0.836, 0.0137], ["N", 0.9977, 0.3307, 0.0137], ["Ga", 0.1676, 0.6681, 0.0536], ["Ga", 0.3344, 0.9998, 0.0533], ["Ga", 0.1666, 0.165, 0.0536], ["Ga", 0.3348, 0.5037, 0.0536], ["Ga", 0.5015, 0.8344, 0.055], ["Ga", 0.5006, 0.3337, 0.0535], ["Ga", 0.6617, 0.6668, 0.0545], ["Ga", 0.8339, 0.0008, 0.0527], ["Ga", 0.6639, 0.1642, 0.0518], ["Ga", 0.834, 0.4937, 0.0546], ["Ga", 0.0047, 0.8388, 0.0544], ["Ga", 0.9977, 0.3321, 0.0542], ["N", 0.0, 0.5, 0.0671], ["N", 0.1667, 0.8333, 0.0671], ["N", 0.0, 0.0, 0.0671], ["N", 0.1667, 0.3333, 0.0671], ["N", 0.3333, 0.6667, 0.0671], ["N", 0.3333, 0.1667, 0.0671], ["N", 0.5, 0.5, 0.0671], ["N", 0.6667, 0.8333, 0.0671], ["N", 0.5, 0.0, 0.0671], ["N", 0.6667, 0.3333, 0.0671], ["N", 0.8333, 0.6667, 0.0671], ["N", 0.8333, 0.1667, 0.0671], ["Ga", 0.0, 0.5, 0.1077], ["Ga", 0.1667, 0.8333, 0.1077], ["Ga", 0.0, 0.0, 0.1077], ["Ga", 0.1667, 0.3333, 0.1077], ["Ga", 0.3333, 0.6667, 0.1077], ["Ga", 0.3333, 0.1667, 0.1077], ["Ga", 0.5, 0.5, 0.1077], ["Ga", 0.6667, 0.8333, 0.1077], ["Ga", 0.5, 0.0, 0.1077], ["Ga", 0.6667, 0.3333, 0.1077], ["Ga", 0.8333, 0.6667, 0.1077], ["Ga", 0.8333, 0.1667, 0.1077], ["N", 0.1667, 0.6667, 0.121], ["N", 0.3333, 1.0, 0.121], ["N", 0.1667, 0.1667, 0.121], ["N", 0.3333, 0.5, 0.121], ["N", 0.5, 0.8333, 0.121], ["N", 0.5, 0.3333, 0.121], ["N", 0.6667, 0.6667, 0.121], ["N", 0.8333, 1.0, 0.121], ["N", 0.6667, 0.1667, 0.121], ["N", 0.8333, 0.5, 0.121], ["N", 0.0, 0.8333, 0.121], ["N", 1.0, 0.3333, 0.121], ["Ga", 0.1667, 0.6667, 0.1616], ["Ga", 0.3333, 1.0, 0.1616], ["Ga", 0.1667, 0.1667, 0.1616], ["Ga", 0.3333, 0.5, 0.1616], ["Ga", 0.5, 0.8333, 0.1616], ["Ga", 0.5, 0.3333, 0.1616], ["Ga", 0.6667, 0.6667, 0.1616], ["Ga", 0.8333, 1.0, 0.1616], ["Ga", 0.6667, 0.1667, 0.1616], ["Ga", 0.8333, 0.5, 0.1616], ["Ga", 0.0, 0.8333, 0.1616], ["Ga", 1.0, 0.3333, 0.1616], ["N", 0.0, 0.5, 0.1748], ["N", 0.1667, 0.8333, 0.1748], ["N", 0.0, 0.0, 0.1748], ["N", 0.1667, 0.3333, 0.1748], ["N", 0.3333, 0.6667, 0.1748], ["N", 0.3333, 0.1667, 0.1748], ["N", 0.5, 0.5, 0.1748], ["N", 0.6667, 0.8333, 0.1748], ["N", 0.5, 0.0, 0.1748], ["N", 0.6667, 0.3333, 0.1748], ["N", 0.8333, 0.6667, 0.1748], ["N", 0.8333, 0.1667, 0.1748], ["Ga", 0.0, 0.5, 0.2154], ["Ga", 0.1667, 0.8333, 0.2154], ["Ga", 0.0, 0.0, 0.2154], ["Ga", 0.1667, 0.3333, 0.2154], ["Ga", 0.3333, 0.6667, 0.2154], ["Ga", 0.3333, 0.1667, 0.2154], ["Ga", 0.5, 0.5, 0.2154], ["Ga", 0.6667, 0.8333, 0.2154], ["Ga", 0.5, 0.0, 0.2154], ["Ga", 0.6667, 0.3333, 0.2154], ["Ga", 0.8333, 0.6667, 0.2154], ["Ga", 0.8333, 0.1667, 0.2154], ["N", 0.1667, 0.6667, 0.2287], ["N", 0.3333, 1.0, 0.2287], ["N", 0.1667, 0.1667, 0.2287], ["N", 0.3333, 0.5, 0.2287], ["N", 0.5, 0.8333, 0.2287], ["N", 0.5, 0.3333, 0.2287], ["N", 0.6667, 0.6667, 0.2287], ["N", 0.8333, 1.0, 0.2287], ["N", 0.6667, 0.1667, 0.2287], ["N", 0.8333, 0.5, 0.2287], ["N", 0.0, 0.8333, 0.2287], ["N", 1.0, 0.3333, 0.2287], ["H", 0.3333, 1.0, 0.2499], ["H", 0.1667, 0.1667, 0.2499], ["H", 0.3333, 0.5, 0.2499], ["H", 0.5, 0.8333, 0.2499], ["H", 0.6667, 0.6667, 0.2499], ["H", 0.6667, 0.1667, 0.2499], ["H", 0.8333, 0.5, 0.2499], ["H", 0.0, 0.8333, 0.2499], ["H", 1.0, 0.3333, 0.2499], ["O", 0.1269, 0.1881, 0.9037], ["O", 0.4495, 0.961, 0.6162], ["La", 0.464, 0.2171, 0.8728], ["O", 0.135, 0.7725, 0.8315], ["N", 0.9495, 0.5767, 0.668], ["La", 0.7343, 0.039, 0.7203], ["Al", 0.2235, 0.2712, 0.7898], ["O", 0.4377, 0.3216, 0.9143], ["N", 0.7413, 0.1556, 0.762], ["O", 0.8353, 0.1624, 0.8371], ["La", 0.1986, 0.7167, 0.9319], ["N", 0.5253, 0.042, 0.7052], ["O", 0.0518, 0.4924, 0.8432], ["N", 0.9582, 0.6266, 0.9242], ["Al", 0.6219, 0.2009, 0.686], ["La", 0.2205, 0.9957, 0.8043], ["Al", 0.1201, 0.4656, 0.7733], ["Al", 0.6619, 0.5649, 0.635], ["O", 0.395, 0.65, 0.9257], ["O", 0.1943, 0.3362, 0.6242], ["O", 0.1094, 0.1029, 0.776], ["O", 0.3584, 0.1791, 0.9629], ["O", 0.8146, 0.9203, 0.7485], ["O", 0.9259, 0.2914, 0.8967], ["O", 0.0509, 0.8869, 0.6668], ["N", 0.5628, 0.4132, 0.8392], ["Al", 0.0129, 0.8489, 0.6309], ["N", 0.2497, 0.7829, 0.6922], ["La", 0.8649, 0.7268, 0.9536], ["N", 0.4567, 0.6073, 0.8143], ["La", 0.5255, 0.7202, 0.7635], ["N", 0.7429, 0.7423, 0.8436], ["La", 0.3081, 0.3785, 0.7258], ["O", 0.3201, 0.6233, 0.6177], ["Al", 0.4443, 0.8629, 0.6943], ["N", 0.73, 0.9963, 0.6139], ["La", 0.589, 0.351, 0.7908], ["O", 0.8396, 0.1839, 0.9604], ["O", 0.2767, 0.5431, 0.7528], ["La", 0.2855, 0.7761, 0.6425], ["O", 0.2838, 0.7917, 0.8798], ["Al", 0.8988, 0.6866, 0.895], ["O", 0.8305, 0.9868, 0.8759], ["La", 0.3008, 0.6623, 0.8396], ["Al", 0.3419, 0.4956, 0.6346], ["Al", 0.4995, 0.3389, 0.949], ["N", 0.6356, 0.9061, 0.7992], ["La", 0.8336, 0.3518, 0.8597], ["N", 0.7902, 0.3031, 0.7045], ["O", 0.6605, 0.4102, 0.6212], ["La", 0.0705, 0.2243, 0.8576], ["O", 0.0724, 0.5051, 0.9628], ["O", 0.2953, 0.0323, 0.8522], ["La", 0.405, 0.0881, 0.7394], ["La", 0.8601, 0.0482, 0.9255], ["O", 0.8414, 0.5339, 0.8182], ["O", 0.1333, 0.6079, 0.7923], ["O", 0.013, 0.0001, 0.6202], ["O", 0.7833, 0.7395, 0.912], ["Al", 0.8146, 0.3267, 0.7436], ["O", 0.9782, 0.7263, 0.7176], ["N", 0.3663, 0.1762, 0.6261], ["O", 0.0996, 0.3252, 0.792], ["La", 0.7529, 0.5174, 0.7056], ["Al", 0.6011, 0.0168, 0.6354], ["La", 0.8626, 0.3841, 0.9358], ["Al", 0.7053, 0.0228, 0.8575], ["Al", 0.0638, 0.7446, 0.6855], ["O", 0.3472, 0.4796, 0.8689], ["N", 0.1946, 0.9154, 0.7567], ["N", 0.5445, 0.8458, 0.8574], ["N", 0.8358, 0.6922, 0.6219], ["O", 0.4601, 0.8848, 0.7555], ["N", 0.6761, 0.3904, 0.9598], ["La", 0.2892, 0.4121, 0.9195], ["Al", 0.1802, 0.8627, 0.8644], ["O", 0.9065, 0.1005, 0.6784], ["O", 0.5381, 0.8799, 0.6606], ["O", 0.45, 0.4617, 0.9614], ["N", 0.3969, 0.8299, 0.9686], ["O", 0.5473, 0.3102, 0.6769], ["La", 0.878, 0.072, 0.7912], ["Al", 0.9429, 0.5977, 0.631], ["O", 0.3806, 0.0129, 0.9078], ["N", 0.6665, 0.1896, 0.6492], ["O", 0.3606, 0.5074, 0.6713], ["O", 0.6141, 0.1075, 0.8731], ["Al", 0.544, 0.2575, 0.6409], ["N", 0.4717, 0.1093, 0.7901], ["La", 0.1988, 0.0407, 0.9279], ["O", 0.5364, 0.5356, 0.7185], ["Al", 0.0225, 0.6011, 0.8191], ["O", 0.6622, 0.8201, 0.9615], ["O", 0.6593, 0.6461, 0.6673], ["O", 0.7193, 0.4161, 0.7498], ["Al", 0.9082, 0.8934, 0.8573], ["O", 0.9546, 0.4572, 0.6176], ["O", 0.5243, 0.7667, 0.7076], ["Al", 0.5199, 0.6241, 0.6895], ["La", 0.1771, 0.7122, 0.7422], ["La", 0.2034, 0.1563, 0.6572], ["O", 0.5805, 0.9103, 0.9145], ["La", 0.9159, 0.3325, 0.6626], ["Al", 0.5736, 0.0191, 0.7813], ["O", 0.7959, 0.54, 0.8741], ["N", 0.1048, 0.7672, 0.6173], ["O", 0.2766, 0.2843, 0.8247], ["O", 0.2263, 0.1562, 0.7083], ["Al", 0.4194, 0.4524, 0.8357], ["Al", 0.7353, 0.5721, 0.8419], ["Al", 0.4711, 0.9375, 0.8888], ["La", 0.5891, 0.7078, 0.8884], ["Al", 0.6083, 0.7768, 0.8262], ["O", 0.3735, 0.3288, 0.7682], ["Al", 0.5125, 0.8054, 0.9448], ["La", 0.7951, 0.9095, 0.6531], ["N", 0.0248, 0.8531, 0.8794], ["La", 0.035, 0.9577, 0.7335], ["O", 0.131, 0.8356, 0.962], ["O", 0.0083, 0.0242, 0.8325], ["O", 0.5024, 0.5291, 0.6194], ["O", 0.9949, 0.4391, 0.7485], ["N", 0.9886, 0.9878, 0.9564]]}, "definitions": "The barrier for holes is the channel's valence edge less the insulator's, and that for electrons is the insulator's conduction edge less the channel's. By our own rule, the glass's valence edge passes over one filled level for every 20 anions, which in oxides usually puts it 0.2 to 0.7 eV under the highest, and with nitrogen can put it further. Its conduction edge passes over up to as many empty levels that are spread over fewer than ten atoms.", "run_times": ["r²SCAN and HSE06 on the channel's crystal (4 atoms): 11 s on 16 vCPUs (Intel Xeon).", "melt, quench and vibrations of the glass with PET-MAD, 6 runs (106 atoms): 1,598 to 2,016 s each on 4 vCPUs (AMD EPYC).", "r²SCAN relaxation of the glass in the DFT code, 6 runs (106 atoms): 234 to 486 s each on 16 vCPUs (AMD EPYC).", "levels of the glass in the DFT code, once with HSE06 and twice with dielectric-dependent PBE0, 6 runs (106 atoms): 245 to 659 s each on 16 vCPUs (AMD EPYC, Intel Xeon).", "melt and quench of the insulator on the channel with PET-MAD, 10 runs (291 atoms): 1,149 to 1,602 s each on 16 vCPUs (AMD EPYC).", "r²SCAN relaxation of the stack in the DFT code, 10 runs (381 atoms): 429 to 1,952 s each on 16 vCPUs (AMD EPYC, Intel Xeon)."]}